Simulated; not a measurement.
{"material": "amorphous Ge₁₂Sb₁₁Te₇₇", "family": "selector and phase-change alloys", "design": {"base": "Te", "second": "Ge", "second_percent": 12, "third": "Sb", "third_percent": 11, "fourth": null, "fourth_percent": 0}, "nominal_atomic_percent": {"Ge": 12.0, "Sb": 11.0, "Te": 77.0}, "method": "One cell of this glass, which learned potentials quenched from the melt and DFT then relaxed. One cell's values scatter about the glass's. The melts were cooled under a load, which was chosen to bring six trial glasses near their measured densities. So fast a quench leaves more disorder than a real glass has, and the composition may really crystallise or unmix. VASP then calculated the cells in r²SCAN+rVV10 at one k-point, without spin. A cell counts as relaxed if no force is over 0.15 eV/Å. A learned potential proposes how the ions follow a strain or a field, and directions in which it slides are pinned. That can leave one cell's modulus a fifth too high. The moduli are Voigt's averages, an upper bound. Neighbours are counted within 0.4 Å of the sum of their covalent radii but not across four-membered rings, and their means are over the atoms. The mean bond length averages each kind of bond's median. The formation energy is from the elements' crystals and molecules, whose runs had their own cutoff and k-meshes, with no correction. The electrons' responses are plain r²SCAN's. The spectrum is of independent electrons on a finer mesh, with the empty bands raised by HSE06's shift. Tauc's line is fitted where α is 100,000 to 400,000 per cm. The index is at 1550 nm, from that spectrum alone. The index leaves out the defects' absorption, below the Tauc gap or under 0.25 eV in r²SCAN. A nearly gapless cell's index can be a fifth from the others'.", "check_against_measurements": {"summary": "Against measurements on chalcogenide films and glasses, this method's mean error, and its root-mean-square error in a change, were: density 3% low and 4% (32 cases, and 1 with no value); Young's modulus 14% low and 20% (32 cases); index 7% high and 11% (18 cases); dielectric constant κ 4% high and 24% (8 cases, and 2 with no value); Tauc gap 22% low and 29% (27 cases). Over amorphous materials of all sorts, they were 1% high and 2% for 50 bond lengths, and 1% high and 13% for 53 coordination numbers. Between like materials the Tauc gap did no better than predicting no change. There were too few cases to judge dielectric constant κ. No formation energy or thermal conductivity was compared.", "properties": {"density": {"bar": "met", "least_change_taken_as_resolved": "10%"}, "Young's modulus": {"bar": "missed, with an error in a change of 20%, against a bar of 13% and 44% for predicting no change", "least_change_taken_as_resolved": "22%"}, "refractive index": {"bar": "missed, with an error in a change of 11%, against a bar of 3.5% and 22% for predicting no change", "least_change_taken_as_resolved": "13%"}, "mean bond length": {"bar": "missed, with an error in a change of 2.7% among films, against a bar of 2% and 22% for predicting no change", "least_change_taken_as_resolved": "4%"}, "mean coordination number": {"bar": "missed, with an error in a change of 13% (15% among films), against a bar of 10% and 69% for predicting no change", "least_change_taken_as_resolved": "17%"}}, "failed": {"Tauc gap, between like materials": "an error in a change of 29%, against a bar of 9% and 24% for predicting no change"}}, "atoms_in_the_cell": {"Ge": 12, "Sb": 10, "Te": 75}, "density_g_per_cm3": 5.604, "youngs_modulus_gpa": 17.883, "mean_coordination": 2.536, "mean_bond_length_angstrom": 2.777, "formation_energy_ev_per_atom": 0.063, "refractive_index": 4.566, "tauc_gap_ev": 0.557, "bulk_modulus_gpa": 16.515, "shear_modulus_gpa": 6.776, "hse06_gap_between_levels_at_gamma_ev": 0.52, "failures": ["It gave no response to a field. Its gap in r²SCAN is under 0.25 eV, which is too narrow for a finite field."], "structure_from_the_learned_potential": {"cubic_cell_side_angstrom": 14.897, "positions_angstrom": {"Ge": [[8.465, 3.406, 4.732], [6.33, 7.639, 10.293], [12.501, 8.203, 8.47], [7.372, 3.702, 11.472], [10.458, 12.209, 11.685], [3.652, 13.387, 7.748], [11.209, 2.21, 10.375], [12.23, 13.868, 12.508], [10.462, 9.585, 2.387], [14.414, 9.695, 11.715], [8.922, 0.118, 12.96], [4.193, 1.769, 14.066]], "Sb": [[1.434, 3.49, 0.554], [13.637, 11.141, 1.258], [6.879, 10.473, 2.17], [3.764, 6.237, 12.953], [4.173, 5.081, 8.851], [1.676, 11.608, 5.219], [5.274, 1.103, 9.774], [8.057, 6.489, 3.025], [3.294, 6.708, 2.432], [14.825, 4.428, 4.988]], "Te": [[10.157, 13.048, 9.246], [1.844, 9.431, 12.834], [0.684, 7.615, 14.614], [4.626, 3.822, 11.7], [5.172, 10.934, 14.888], [12.872, 8.666, 2.409], [14.091, 0.621, 6.587], [8.381, 5.749, 5.771], [10.787, 14.081, 3.21], [4.914, 11.952, 4.006], [8.165, 0.091, 2.626], [12.132, 11.718, 5.985], [11.325, 1.048, 6.728], [1.56, 10.31, 1.455], [6.884, 14.503, 5.031], [9.582, 9.0, 4.771], [12.878, 5.685, 11.251], [14.705, 7.922, 9.853], [3.898, 4.893, 4.56], [8.922, 8.732, 0.505], [6.497, 7.541, 12.944], [10.762, 6.516, 9.459], [7.206, 5.461, 9.177], [6.909, 3.744, 2.661], [11.1, 0.477, 14.277], [14.608, 11.33, 7.229], [3.028, 10.864, 7.719], [13.288, 7.901, 6.004], [2.046, 2.093, 7.128], [3.138, 12.688, 1.034], [0.488, 5.743, 2.53], [0.708, 5.194, 12.842], [14.189, 1.821, 3.993], [8.54, 5.602, 12.995], [4.239, 6.872, 6.518], [10.859, 2.812, 3.78], [2.852, 14.606, 5.589], [7.344, 1.822, 13.965], [11.306, 3.719, 12.522], [2.624, 1.933, 2.898], [3.751, 7.761, 9.994], [8.607, 11.601, 5.279], [0.999, 2.945, 10.948], [8.069, 1.669, 6.628], [9.902, 4.076, 1.38], [14.026, 12.902, 3.46], [14.314, 11.982, 10.568], [4.428, 4.854, 0.545], [12.471, 5.083, 0.783], [5.074, 11.064, 10.766], [11.259, 3.539, 8.103], [6.113, 10.847, 6.307], [13.165, 0.483, 10.573], [14.516, 12.945, 13.314], [12.546, 9.111, 13.462], [5.825, 8.184, 3.503], [4.696, 0.645, 1.626], [2.496, 14.864, 9.686], [0.365, 14.422, 1.182], [1.564, 8.942, 4.152], [8.227, 12.545, 12.938], [10.381, 12.004, 1.408], [13.615, 2.54, 0.896], [12.121, 5.387, 5.118], [1.591, 1.113, 13.734], [5.29, 14.634, 12.731], [4.854, 2.564, 7.187], [1.301, 7.396, 6.585], [10.561, 9.604, 11.565], [1.167, 4.578, 8.705], [3.057, 13.048, 11.819], [7.41, 9.832, 9.542], [6.192, 13.678, 8.361], [10.955, 10.369, 8.179], [9.005, 0.695, 10.309]]}}, "structure_relaxed_by_dft": {"cubic_cell_side_angstrom": 15.118, "positions_angstrom": {"Ge": [[8.453, 3.582, 4.748], [6.581, 7.783, 10.609], [12.713, 8.324, 8.572], [7.446, 3.701, 11.662], [10.672, 12.288, 11.819], [3.871, 13.659, 7.929], [11.445, 1.992, 10.436], [12.433, 13.995, 12.614], [10.748, 9.694, 2.343], [14.443, 9.634, 12.072], [9.033, 0.011, 13.095], [4.152, 1.87, 14.214]], "Sb": [[1.24, 3.473, 0.657], [13.976, 11.255, 1.304], [6.913, 10.728, 2.045], [3.455, 6.172, 13.416], [4.053, 5.378, 9.202], [1.737, 11.87, 5.358], [5.427, 1.042, 10.347], [8.243, 6.802, 3.19], [3.14, 6.727, 2.728], [14.789, 4.461, 5.168]], "Te": [[10.251, 13.144, 9.386], [1.694, 9.775, 13.12], [1.342, 7.787, 14.984], [4.693, 3.749, 11.933], [5.186, 11.35, 15.053], [13.183, 8.765, 2.395], [14.337, 0.552, 6.528], [8.321, 5.876, 5.942], [11.044, 14.152, 3.214], [5.005, 12.145, 3.89], [8.491, 0.066, 2.57], [12.487, 11.941, 6.136], [11.586, 1.024, 6.731], [1.701, 10.586, 1.64], [7.016, 14.737, 4.835], [9.841, 9.183, 4.776], [12.821, 5.548, 11.118], [14.882, 8.096, 10.023], [3.97, 5.082, 4.888], [9.164, 8.8, 0.531], [6.719, 7.602, 13.228], [10.843, 6.729, 9.484], [7.176, 5.497, 9.481], [7.023, 4.012, 2.62], [11.269, 0.507, 14.3], [14.968, 11.732, 7.415], [3.114, 11.154, 7.829], [13.468, 7.94, 6.143], [2.161, 2.213, 7.364], [2.917, 13.063, 0.91], [0.394, 5.741, 2.74], [0.72, 5.235, 13.055], [14.414, 1.902, 4.034], [8.606, 5.593, 13.24], [4.261, 7.113, 6.805], [10.873, 3.083, 3.676], [3.195, 15.01, 5.82], [7.373, 1.609, 14.186], [11.512, 3.558, 12.521], [2.664, 2.011, 2.92], [4.089, 8.482, 10.371], [8.731, 11.775, 5.161], [0.933, 3.107, 11.199], [8.155, 1.65, 6.502], [9.929, 4.298, 1.212], [14.239, 13.091, 3.472], [14.472, 11.933, 10.884], [4.172, 4.741, 0.649], [12.525, 5.198, 0.585], [5.512, 11.165, 10.302], [11.576, 3.357, 8.207], [6.241, 11.067, 6.151], [13.328, 0.205, 10.526], [14.735, 13.114, 13.45], [12.465, 9.166, 13.725], [5.865, 8.331, 3.243], [4.619, 0.678, 1.547], [2.691, 15.054, 9.972], [0.345, 14.639, 1.342], [1.636, 9.135, 4.398], [8.47, 12.615, 13.163], [10.689, 12.114, 1.336], [13.581, 2.652, 0.947], [12.082, 5.391, 5.064], [1.557, 1.211, 13.96], [5.363, 14.774, 13.025], [4.833, 3.056, 7.71], [1.263, 7.585, 6.754], [10.657, 9.656, 11.663], [1.113, 4.682, 8.856], [3.293, 12.941, 11.746], [7.892, 9.669, 9.406], [6.374, 13.772, 8.809], [11.22, 10.541, 8.211], [9.124, 0.597, 10.438]]}}, "run_times": ["melt and quench on a learned NEP in LAMMPS, and an anneal on PET-MAD-S 1.6, 6 runs (97 to 103 atoms): 749 to 1,166 s each on 4 vCPUs (AMD EPYC).", "r²SCAN+rVV10 relaxation in VASP, 6 runs (97 to 103 atoms): 1,113 to 3,934 s each on 16 vCPUs (AMD EPYC, Intel Xeon).", "a step, with no result, 4 runs: 94 to 7,049 s each on 16 vCPUs (AMD EPYC, Intel Xeon).", "r²SCAN+rVV10 elastic constants in VASP, 6 runs (97 to 103 atoms): 988 to 2,369 s each on 16 vCPUs (AMD EPYC, Intel Xeon).", "HSE06 levels in VASP, 4 runs (97 to 103 atoms): 182 to 395 s each on 16 vCPUs (AMD EPYC, Intel Xeon).", "r²SCAN optical spectrum in VASP, 4 runs (97 to 103 atoms): 410 to 1,068 s each on 16 vCPUs (AMD EPYC, Intel Xeon)."]}